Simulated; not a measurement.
{"formula": "Bi2O2Se", "space_group": "I4/mmm", "property": "phonon-limited carrier mobility", "of": {"carriers": "holes"}, "method": {"name": "Iterated Boltzmann equation with all phonons and electron–phonon matrix elements in PBEsol at the structure given, dipoles and quadrupoles included, on bands that our own script fitted to HSE06's, with spin–orbit coupling in the bands but not in the permittivities", "program": "ABINIT 10.8.3, and our DFT code for HSE06's bands", "known_error": "It leaves out defects, dopants, polarons and two-phonon scattering, and our tests, in which ten mobilities came out 0.7 to 3.2 times those measured, had no run so far from convergence."}, "notes": ["The conductivity mass is the harmonic mean over three axes.", "Values without an axis are means over directions.", "Spin–orbit coupling, which the permittivities lack, can bring the bands' edges up to about 1 eV closer with so heavy an element, so the electronic permittivity may be too low.", "The remaining notes are on the crystal's structure and ground state.", "Without spin–orbit coupling, the gap in r²SCAN of a compound of Pb, Bi or Po can be far wider than the real one, as it is in PbTe and Bi₂Te₃.", "With spin–orbit coupling a gap in r²SCAN is usually too narrow, so it needn't be nearer the real one than the gap without."], "caution": "Some of these results are doubtful; see the notes after them.", "structure": {"cell": {"a": 3.893, "c": 12.287}, "sites": [["Bi", "4e", 0, 0, 0.3524], ["O", "4d", 0, 0.5, 0.25], ["Se", "2a", 0, 0, 0]], "relaxed_in": "r²SCAN", "starting_structure": "a calculated one from the Materials Project"}, "values": {"drift_mobility_300K_cm2_per_V_s": 22, "drift_mobility_by_axis_300K_cm2_per_V_s": {"a": 32, "c": 2.2}, "weighted_mobility_300K_cm2_per_V_s": 170, "diffusion_coefficient_300K_cm2_per_s": 0.57, "momentum_relaxation_time_300K_fs": 15, "acoustic_branches_share_of_resistance_to_nearest_5_percent": null, "conductivity_mass_300K_in_electron_masses": 1.2, "conductivity_mass_by_axis_300K_in_electron_masses": {"a": 0.8, "c": 23}, "density_of_states_mass_of_all_valleys_300K_in_electron_masses": 4.0, "effective_density_of_states_300K_1e19_per_cm3": 20, "modelled_seebeck_coefficient_at_1e18_per_cm3_300K_microvolt_per_K": 590, "modelled_highest_power_factor_300K_microwatt_per_cm_K2": 11, "electronic_permittivity": 10.9, "static_permittivity": null, "highest_phonon_energy_meV": 62}, "ground_state": {"method": "r²SCAN", "program": "our DFT code", "energy_above_hull_meV_per_atom": 0, "magnetic_order": "none"}, "notes_on_the_results": {"notes": ["The mobility isn't shown to be converged with the carriers' mesh of wavevectors.", "Its two meshes differ by a factor of 1.5 or more, so the mobility and what follows from it may be far off.", "The power factor isn't converged with the carriers' mesh of wavevectors.", "The holes lie in four valleys at the zone-boundary point k = (0.5, 0, 0.5) in the cell's reciprocal vectors.", "The acoustic phonons (the three lowest branches) cause less than about 3% of the resistance, as found by a run with them alone.", "The permittivities are PBEsol's, with its gap widened by 0.77 eV, as much as HSE06 widens it between PBEsol's edges. 1/ε∞ − 1/ε₀, together with the polar phonons' energy, sets how strongly those of long wavelength scatter. At shorter wavelengths the scattering keeps more of PBEsol's own screening.", "The Seebeck coefficient and the power factor are from a model with these carriers alone, in which the conductivity is a power of the energy, fitted to the Boltzmann equation's solution. The power factor is the highest within the doping that the model covers, at about 10²⁰ per cm³. The model leaves out scattering by dopants, screening by their carriers, and phonon drag. In our tests on 19 samples of seven crystals, within the doping that it covers, it gave 0.3 to 1.4 times the measured Seebeck coefficients, and typically 0.8 times. It gave 1.2 to 6 times four measured power factors. With a third as many wavevectors the power factor is 184% higher, so it isn't converged and is probably too high.", "With PBEsol's own bands (conductivity mass 1.3 mₑ) and electronic permittivity (13.1), the mobility would be about 1.9 times as high. With a third as many wavevectors for the carriers, the mobility is 122% higher, so the value isn't converged. That is for the mean. The coarser mesh gives 70 in the basal plane and 4.3 along c, so the mobility isn't converged in any direction. That coarser mesh, or one like it, gave the acoustic phonons' share and the values on PBEsol's own bands, which may be far off, so the share isn't among the values.", "The static permittivity comes out at about 220, and is too unsure to be among the values.", "So large a static permittivity rests on soft harmonic phonons, in a functional that didn't relax the structure, and may be far off. Seven such crystals got 0.5 to 4.7 times their measured values, and typically 1.2 times."]}, "run_times": {"this_property": ["ABINIT, PBEsol search for band valleys with its ground state (5 atoms, bands with spin–orbit coupling): 19 min on 32 vCPUs (Intel Xeon).", "ABINIT, PBEsol DFPT electron–phonon coupling with its ground state and iterative Boltzmann mobilities (5 atoms, 4×4×4 q-mesh, k-meshes up to 22×22×22 near the band edge, bands with spin–orbit coupling): 6.1 h on 60 vCPUs (AMD EPYC)."]}}